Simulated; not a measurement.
{"formula": "La3Ga5GeO14", "space_group": "P321", "property": "Pockels effect", "method": {"name": "r²SCAN perturbation theory for χ⁽²⁾, the Raman tensors, the Born charges and the vibrations at Γ, in a clamped cell at 0 K and at low optical frequency", "program": "The DFT code, with our own scripts for combining those by Veithen, Gonze and Ghosez's formula", "known_error": "In our tests of χ⁽²⁾, from which the electrons' part follows, on 17 crystals with gaps over 1.5 eV in r²SCAN, a main entry was typically 15% from the one measured with infrared light and at worst 3 times it, in NaNO₂, and small entries were far rougher."}, "notes": ["The electrons' response keeps r²SCAN's own gap, which is about 4.2 eV on its k-mesh, though a mesh can miss the band edges. The electrons' part of r doesn't rest on the vibrations, and is given for its own best directions.", "The remaining notes are on the crystal's structure and ground state.", "The gap in r²SCAN is typically 20 to 30% too narrow, by our tests."], "values": {"largest_r_pm_per_V": null, "largest_n3r_pm_per_V": null, "largest_n3r_over_the_permittivity_along_the_field_pm_per_V": null, "largest_electrons_part_pm_per_V": 0.65, "refractive_indices_for_light_polarised": {"across c": 1.95, "along c": 1.952}}, "structure": {"cell": {"a": 8.234, "c": 5.067}, "sites": [["La", "3e", 0.4231, 0, 0], ["Ga", "2d", "1/3", "2/3", 0.4692], ["Ga", "3f", 0.7635, 0, 0.5], ["Ge", "1a", 0, 0, 0], ["O", "2d", "1/3", "2/3", 0.8245], ["O", "6g", 0.0785, 0.2122, 0.7731], ["O", "6g", 0.1491, 0.6946, 0.3064]], "relaxed_in": "r²SCAN", "starting_structure": "a guess, made by putting other elements into another crystal's structure, and relaxing or resizing it with learned potentials"}, "ground_state": {"method": "r²SCAN", "program": "dft", "energy_above_hull_meV_per_atom": 0, "magnetic_order": "none"}, "notes_on_the_results": {"notes": ["No r is given. A polar vibration, at 27i cm⁻¹, is too near zero to tell whether the crystal would distort, since for such a vibration a real frequency under 28 cm⁻¹ can't be told from an imaginary one. That vibration's kinetic energy is 68% O and 25% La."]}, "run_times": {"this_property": ["r²SCAN DFPT Raman tensors and χ⁽²⁾ with their ground state (23 atoms, 12 k-points, 45-point k-mesh for the density and further k-points of its own for the field's response): 66 s on 16 vCPUs (AMD EPYC).", "r²SCAN DFPT Γ-point phonons, permittivity and Born charges with their ground state (23 atoms, 36 k-points, further k-points of its own for the field's response): 75 s on 16 vCPUs (AMD EPYC).", "Together these used 38 vCPU-minutes."]}}